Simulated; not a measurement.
{"formula": "CsC4O2N2H3S", "space_group": "C2/m", "property": "lattice thermal conductivity", "of": {"temperature_K": 600}, "method": {"name": "the phonons' Boltzmann equation with three-phonon, four-phonon and isotope scattering, and wave-like tunnelling between branches, on forces from r²SCAN", "program": "The DFT code, phono3py 4.13 and FourPhonon 1.3, with our own scripts for the force constants", "known_error": "In our tests near 300 K, some in PBEsol, crystals that were too anharmonic for this method or had imaginary modes came out at 0.3 to 4 times the measured value."}, "notes": ["Wavevectors q are in the reciprocal axes of the conventional cell.", "The remaining notes are on the crystal's structure and ground state.", "The gap in r²SCAN is typically 20 to 30% too narrow, by our tests."], "caution": "Some of these results are doubtful; see the notes after them.", "values": {"conductivity_W_per_m_K": null}, "structure": {"cell": {"a": 8.12, "b": 11.847, "c": 7.777, "beta": 101.13}, "sites": [["Cs", "4g", 0, 0.2455, 0], ["C", "4i", 0.1838, 0, 0.7113], ["C", "4i", 0.2672, 0, 0.3798], ["C", "8j", 0.2091, 0.1027, 0.6321], ["O", "8j", 0.1992, 0.1991, 0.6975], ["N", "8j", 0.25, 0.0968, 0.4656], ["H", "4i", 0.1527, 0, 0.8401], ["H", "8j", 0.2311, 0.3277, 0.5946], ["S", "4i", 0.3063, 0, 0.1738]], "relaxed_in": "r²SCAN", "starting_structure": "a measured one from the Crystallography Open Database"}, "ground_state": {"method": "r²SCAN", "program": "dft", "energy_above_hull_meV_per_atom": 74, "magnetic_order": "none"}, "notes_on_the_results": {"notes": ["The conductivity isn't settled, since the calculation gives its phonons a mean width of 24.9% of their frequencies, counting none as over 100%, which is too wide for the method, whose limit is 8%. That width may be the method's error, since the crystal has stiff bonds, with phonons up to 3215 cm⁻¹, and where such bonds swing, as in a molecular ion, this method can overstate four-phonon scattering. Without four-phonon scattering, whose calculated rates are unsure once they are so high, the mean width would be 4.7%. The fitted force constants give no imaginary phonon.", "The solution itself came to 0.83 W/(m K), as a mean over directions. That and the figures below may be far off, and count as no values. In our tests, crystals that were too anharmonic mostly came out at 0.4 to 0.9 times their measured conductivities, but CuI at 4 times. The force constants were fitted to the forces in 70 randomly displaced supercells, with Born charges found by perturbation theory with r²SCAN.", "By direction, the solution came to 0.31 W/(m K) along a, 1.28 along b and 1.01 along c, and its principal values are 0.13, 1.07 and 1.28. The lowest lies 15° from the normal to b and c.", "The heat capacity is 2.06 MJ/(m³ K). In displacements as large as classical thermal motion's, the cubic forces are 18% of the harmonic ones. The strongest bonds set that figure, which says little of a loosely held atom. Over all the modes, most of which carry little heat, the phonons' widths are on average 24.9% of their frequencies, and would be 4.7% without four-phonon scattering. Four-phonon collisions make 42% of the scattering of those that carry the heat.", "Half of the heat is carried by phonons below 75 cm⁻¹, and nine tenths below 527, in a spectrum that reaches 3215 and whose widest gap runs from 1710 to 3079. Half is carried by free paths of over 1.1 nm, in modes that hold 3.0% of the heat capacity. Half is carried by phonons that are faster than 1.6 km/s, and half by those that live longer than 0.72 ps. These medians follow whichever modes still carry the heat, so more scattering can raise them. Those figures are of the mean over directions. In the worst one, half of the heat is carried by modes that hold 0.30% of the heat capacity, and the carriers' velocities have a median component that way of 0.99 km/s, and their lifetimes a median of 1.3 ps. In the best, those are 2.7%, 1.6 km/s and 0.52 ps.", "By frequency, in steps of 100 cm⁻¹ from zero, the shares of the heat are 63, 14, 1, 0, 9, 5 and 5%, with 3% above 700. By branch, counted from the lowest at each wavevector, the first 6 carry 11, 16, 8, 6, 5 and 1%, and the other 72 together 53%.", "These are the 8 modes with the largest shares of the heat on this mesh of 210 wavevectors, each with its number of equivalent wavevectors, its frequency, speed and lifetime, and their joint share: branch 3 at q = (1/5, 0, 0), ×2, 19 cm⁻¹, 2.5 km/s, 5.2 ps, 3.4%; branch 2 at q = (0, 1/3, 0), ×2, 22 cm⁻¹, 2.7 km/s, 2.9 ps, 2.7%; branch 2 at q = (1/5, 1/3, 0), ×4, 25 cm⁻¹, 2.2 km/s, 2.4 ps, 2.3%; branch 2 at q = (0, 0, 1/7), ×2, 13 cm⁻¹, 2.2 km/s, 5.8 ps, 2.0%; branch 1 at q = (1/5, 0, 0), ×2, 10 cm⁻¹, 1.5 km/s, 8.0 ps, 2.0%; branch 2 at q = (1/5, 0, −1/7), ×2, 18 cm⁻¹, 2.0 km/s, 4.1 ps, 1.6%; branch 4 at q = (0, 1/3, 0), ×2, 40 cm⁻¹, 2.2 km/s, 2.0 ps, 1.2%; branch 2 at q = (0, 1/3, 1/7), ×4, 27 cm⁻¹, 2.0 km/s, 1.5 ps, 1.2%. The modes nearest Γ also stand for the longer waves that the mesh misses, so their shares, and those of the lowest frequencies, depend on the mesh. The four-phonon rates are sampled at random, so the lifetime and share of a mode that is scattered mostly that way can be far off.", "It would be 31% higher without four-phonon scattering, the same with one isotope of each element, and the same by relaxation times, which treat every collision as resisting the flow. Tunnelling between modes gives 77% of it, or 0.63 W/(m K), which is left out of the shares of the heat above. Our own correction for the longest sound waves, which phono3py's mesh samples poorly, gives 3% of the conductivity. In grains of 100 nm, whose walls scatter every phonon, it is 0.82 W/(m K), or 99% as much. That includes 0.64 W/(m K) of tunnelling, which was calculated again with the walls' scattering added to the modes' widths. Of the heat in those grains, tunnelling aside, half is carried below 75 cm⁻¹ and nine tenths below 527, and the lowest three branches carry 33%. With tunnelling, the conductivity within such a grain is 0.30 W/(m K) along a, 1.28 along b and 1.00 along c. Tunnelling isn't calculated again for the mean values without four-phonon scattering and with one isotope of each element, but is held at 0.63 W/(m K).", "By the fitted force constants, the lowest optical mode at Γ is 32 cm⁻¹, moving the atoms mostly along b, with 89% of its kinetic energy on Cs; and the lowest mode of the waves that double the cell, at q = (0, 0, 1/2), is 19 cm⁻¹, moving the atoms mostly along a, with 55% of its kinetic energy on Cs and 26% on S. Under 40 cm⁻¹ the fit can be off by tens of cm⁻¹, and can hide a weak instability. A mode can be low because its atoms are heavy, so these shares needn't show which atom is held most loosely.", "At 600 K its phonons are strongly damped. Heat then also shifts their frequencies, which is left out, and can change the value by a third or more. The widths and the four-phonon share may be too high, and the conductivity too low, since the crystal has stiff bonds, with phonons up to 3215 cm⁻¹, and where such bonds swing, as in a molecular ion, this method can overstate four-phonon scattering. Hydrogen's zero-point motion is large, and its effect on the force constants is left out. In our test, r²SCAN gave LiH 1.5 times its measured conductivity, and NaH 3 times a pressed pellet's.", "In its harmonic spectrum, by frozen waves, a mode at Γ or on the zone's boundary is too soft, beside the calculation's noise, to be sure of its frequency or that it's real."]}, "run_times": {"this_property": ["Drawing of randomly displaced supercells: 3 s on 4 vCPUs (AMD EPYC).", "r²SCAN single point, 74 runs: from 6 s (78 atoms, 4 k-points) to 35 s (130 atoms, 2×2×2 k-mesh) on 16 vCPUs, summing to 15 min.", "r²SCAN DFPT permittivity and Born charges with their ground state (26 atoms, 24 k-points, further k-points of its own for the field's response): 13 s on 16 vCPUs (AMD EPYC).", "phono3py and FourPhonon, phonon Boltzmann transport with three-phonon scattering and randomly sampled four-phonon processes, after a fit of force constants to given forces (26 atoms, 210 three-phonon q-points): 5.4 min on 16 vCPUs (Intel Xeon).", "Together these used 5.6 vCPU-hours."]}}